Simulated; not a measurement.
{"formula": "Rb2GeSe3", "space_group": "C2/m", "property": "effective masses", "method": {"name": "r²SCAN+rVV10 without spin–orbit coupling or phonons, as the bare bands' conductivity masses, averaged over each edge's carriers at 300 K", "program": "The DFT code and BoltzTraP2 26.3.1", "known_error": "In our tests against HSE06 with spin–orbit coupling, r²SCAN's mean masses were 8% off for the electrons of 12 semiconductors and 13% off for the holes of nine, which were mostly too light."}, "notes": ["A carrier's mass is the harmonic mean over directions.", "The distance to the next band is the least at one k-point, among the states within 0.1 eV of the edge.", "Coordinates of k are in the reciprocal axes of the conventional cell.", "The remaining notes are on the crystal's structure and ground state.", "The gap in r²SCAN+rVV10 is typically 20 to 30% too narrow, by our tests."], "structure": {"cell": {"a": 13.769, "b": 7.11, "c": 9.937, "beta": 124.15}, "sites": [["Rb", "4i", 0.0867, 0, 0.368], ["Rb", "4i", 0.3062, 0, 0.1795], ["Ge", "4i", 0.3801, 0, 0.8129], ["Se", "4g", 0, 0.2483, 0], ["Se", "4i", 0.1986, 0, 0.7725], ["Se", "4i", 0.3898, 0, 0.5894]], "relaxed_in": "r²SCAN+rVV10", "starting_structure": "a calculated one from the Materials Project"}, "values": {"electron_mass_mₑ": 1.0, "electron_masses_by_direction_mₑ": {"along b": 0.77, "at 21° from the normal to the ab plane": 0.89, "at 21° from a": 2.3}, "electron_density_of_states_mass_mₑ": 1.1, "effective_density_of_conduction_states_at_300_K_per_cm3": 2.9e+19, "conduction_bottom_at": "zone-boundary point k = (1, 0, −0.5)", "distance_to_the_next_conduction_band_eV": 0.74, "hole_mass_mₑ": 2.0, "hole_masses_by_direction_mₑ": {"along b": 1.2, "at 2° from the normal to the ab plane": 2.0, "at 2° from a": 4.7}, "hole_density_of_states_mass_mₑ": 2.1, "effective_density_of_valence_states_at_300_K_per_cm3": 7.5e+19, "valence_top_at": "Γ", "distance_to_the_next_valence_band_eV": 0.02}, "ground_state": {"method": "r²SCAN+rVV10", "program": "dft", "energy_above_hull_meV_per_atom": 0, "magnetic_order": "none"}, "run_times": {"this_property": ["r²SCAN+rVV10 single point with band energies, 5 runs (12 atoms, 30 k-points): from 10 s (bands at 44 k-points) to 26 s (bands at 320 k-points) on 16 vCPUs (AMD EPYC), summing to 99 s.", "BoltzTraP2, band interpolation and Boltzmann transport (12 atoms, 7 bands, 525 irreducible k-points): 7 s on 4 vCPUs (AMD EPYC).", "Together these used 27 vCPU-minutes."]}}